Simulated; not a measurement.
{"formula": "Cu2InGaTe4", "space_group": "I-4", "property": "dielectric response", "method": {"name": "r²SCAN perturbation theory for the field, and r²SCAN+rVV10 finite displacements for the vibrations, at 0 K", "program": "our DFT code", "known_error": "In our tests against measurements, in r²SCAN, electronic permittivities over 5, in transition metals' compounds, were typically 16% too high (12 crystals), and static ones under 20 in those compounds were 13% off (10, mostly measured at room temperature)."}, "notes": ["In our tests on crystals that have gaps under 1.5 eV and no Pb or Bi, the electronic permittivity was up to 40% off.", "Our six compounds of Cu had electronic permittivities 15 to 38% too high.", "The indices and the reflectance, at normal incidence, hold well below the gap and above the vibrations, and the polarisability is by Clausius and Mossotti's relation. A single permittivity is a mean over directions, and the single index and the reflectance follow from the mean electronic permittivity. The principal indices are listed lowest first, and the birefringence is their spread.", "Tensors have x along a and y in the plane of a and b, and a Born tensor is that of the atom at its site's listed position, with a row for each direction of the field. An element's sites are numbered in the structure's order.", "The listed frequencies are harmonic, at Γ and transverse, with each degenerate set given once. Stability away from Γ wasn't calculated.", "The static permittivity is for a cell that keeps its shape, so it leaves out any part from a piezoelectric strain.", "The values leave out spin–orbit coupling.", "The remaining notes are on the crystal's structure and ground state.", "r²SCAN+rVV10 puts Cu's and Ag's filled d levels too high, so such a compound's gap is typically 0.6 to 1.1 eV too narrow, and can close.", "With spin–orbit coupling a gap in r²SCAN+rVV10 is usually too narrow, so it needn't be nearer the real one than the gap without."], "caution": "Some of these results are doubtful; see the notes after them.", "values": {"static_permittivity": 13.6, "electronic_permittivity": 11.6, "ionic_permittivity": 2.02, "refractive_index": 3.4, "principal_refractive_indices": [3.377, 3.412, 3.412], "birefringence": 0.036, "reflectance_below_the_gap": 0.298, "electronic_polarisability_Å3_per_formula_unit": 42.2, "static_permittivity_tensor": [[13.4, 0, 0], [0, 13.4, 0], [0, 0, 13.9]], "electronic_permittivity_tensor": [[11.6, 0, 0], [0, 11.6, 0], [0, 0, 11.4]], "born_charges_e": [{"site": "Cu1", "mean": 0.77, "tensor": [[0.68, -0.18, 0], [0.18, 0.68, 0], [0, 0, 0.94]]}, {"site": "Cu2", "mean": 0.79, "tensor": [[0.79, 0.1, 0], [-0.1, 0.79, 0], [0, 0, 0.77]]}, {"site": "In", "mean": 2.74, "tensor": [[2.66, -0.28, 0], [0.28, 2.66, 0], [0, 0, 2.91]]}, {"site": "Ga", "mean": 2.55, "tensor": [[2.53, 0.35, 0], [-0.35, 2.53, 0], [0, 0, 2.58]]}, {"site": "Te", "mean": -1.71, "tensor": [[-1.44, 0.07, -0.03], [0.07, -1.9, 0.63], [-0.05, 0.5, -1.8]]}], "infrared_active_frequencies_cm-1": [53, 67, 70, 77, 143, 155, 169, 170, 174, 184, 198, 199], "permittivity_that_each_adds": [0.04, 0.16, 0.03, 0.0, 0.03, 0.01, 0.19, 0.39, 0.39, 0.07, 0.18, 0.53], "other_optical_frequencies_cm-1": [131, 135, 146], "highest_polar_longitudinal_frequency_cm-1": 207}, "structure": {"cell": {"a": 6.096, "c": 12.202}, "sites": [["Cu", "2a", 0, 0, 0], ["Cu", "2c", 0, 0.5, 0.25], ["In", "2b", 0, 0, 0.5], ["Ga", "2d", 0, 0.5, 0.75], ["Te", "8g", 0.2273, 0.2377, 0.1299]], "relaxed_in": "r²SCAN+rVV10", "starting_structure": "a calculated one from the Materials Project"}, "ground_state": {"method": "r²SCAN+rVV10", "program": "our DFT code", "energy_above_hull_meV_per_atom": 4, "magnetic_order": "none"}, "repeats": [{"of": "the dielectric response", "report": ["The electronic permittivity wasn't repeated. In r²SCAN+rVV10 the least direct gap is only 0.64 eV, and under 1 eV VASP's response needs more k-points than we give it time for. The repeat of the ions' part gave nothing.", "The Born charges weren't repeated either, so only the lowest and highest transverse frequencies count as repeated.", "VASP calculated the vibrations at Γ from displacements in r²SCAN+rVV10, for the crystal as our DFT code relaxed it.", "Optical vibrations at Γ in cm⁻¹, each with the element that has the largest share of its kinetic energy: 53 (×2, 52% Te), 67 (43% Te), 70 (×2, 53% Te), 76 (49% Te), 131 (100% Te), 135 (100% Te), 142 (×2, 80% Cu), 146 (100% Te), 155 (69% Cu), 169 (×2, 53% Cu), 170 (40% Te), 174 (×2, 50% Te), 184 (56% Te), 199 (61% Ga), 200 (×2, 68% Ga). In a polar crystal these are the transverse frequencies."], "run_times": {"this_calculation": ["Our DFT code, r²SCAN+rVV10 finite-difference Γ-point phonons with their ground state (8 atoms, 800 k-points): 5.9 min on 16 vCPUs (AMD EPYC)."]}}], "notes_on_the_results": {"notes": ["The least direct gap is only 0.64 eV in r²SCAN+rVV10, whose gaps are usually too narrow, so the electronic permittivity and the figures that grow with it may be too large. In our tests r²SCAN's ε∞ was 7% above measurement in GaAs, but 29% in Cu₂O, whose band edge has d states.", "Of the 2.02 that the ions add to the mean permittivity, 0.53 comes from the vibration at 199 cm⁻¹ (kinetic energy 67% Ga and 31% Te), 0.39 from that at 174 cm⁻¹ (50% Te and 44% In) and 0.39 from that at 170 cm⁻¹ (40% Te, 38% Cu and 22% In). The lowest vibration that adds 0.1 or more is at 67 cm⁻¹ (43% Te, 29% In and 25% Cu), and adds 0.16. The polar vibrations' mean frequency, weighted by what each adds and taken over inverse squares, is 143 cm⁻¹. That leaves out those under 67 cm⁻¹, which together add only 0.04.", "The lowest optical vibration's kinetic energy is 52% Te, 23% Cu and 19% In, and the highest one's 67% Ga and 31% Te."]}, "run_times": {"this_property": ["Our DFT code, r²SCAN+rVV10 finite-difference Γ-point phonons with their ground state (8 atoms, 200 k-points): 2.4 min on 16 vCPUs (AMD EPYC).", "Our DFT code, r²SCAN DFPT permittivity and Born charges with their ground state (8 atoms, 200 k-points, further k-points of its own for the field's response): 10 s on one H100 GPU.", "Together these used 39 vCPU-minutes and 10 s of an H100."]}}